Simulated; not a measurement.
{"formula": "HgIn2Te2", "space_group": "P2_1/m", "property": "phonon spectrum", "method": {"name": "harmonic phonons by finite displacements in r²SCAN+rVV10", "program": "Our DFT code for the forces and phonopy 4.13 for the interpolation, with our own scripts for the force constants and sums", "known_error": "In our tests of r²SCAN, 11 of 136 crystals with a measured structure had an imaginary mode, and in 7 crystals whose lowest mode was at 20i to 73i cm⁻¹, VASP's lay within 9 cm⁻¹ of it."}, "notes": ["The electrons are smeared by 0.15 eV, which weakens any anomaly that comes from the Fermi surface.", "The zone's boundary is listed only where a wave doubles the cell.", "The k-points can move a metal's low modes far: in our tests a denser mesh raised one by half in one metal, and made a large imaginary one real in another.", "A negative frequency is an imaginary one.", "Wavevectors q are in the reciprocal axes of the conventional cell.", "The values leave out spin–orbit coupling."], "caution": "Some of these results are doubtful; see the notes after them.", "structure": {"cell": {"a": 6.159, "b": 4.251, "c": 11.544, "beta": 94.18}, "sites": [["Hg", "2e", 0.2003, 0.25, 0.0392], ["In", "2e", 0.738, 0.25, 0.3929], ["In", "2e", 0.7892, 0.25, 0.7873], ["Te", "2e", 0.2378, 0.25, 0.4047], ["Te", "2e", 0.2904, 0.25, 0.788]], "relaxed_in": "r²SCAN+rVV10", "starting_structure": "a calculated one from the Alexandria database"}, "values": {"has_imaginary_modes": null, "highest_frequency_cm-1": 136, "optical_frequencies_at_gamma_cm-1": [21, 25, 29, 29, 30, 34, 35, 50, 51, 72, 72, 75, 77, 78, 86, 88, 96, 97, 99, 103, 107, 109, 110, 113, 121, 124, 125], "frequencies_at_zone_boundary_cm-1": {"q = (0, 0, 1/2)": [-5, 12, 20, 20, 24, 29, 35, 39, 42, 42, 48, 51, 51, 55, 70, 74, 87, 88, 94, 96, 97, 101, 106, 108, 109, 111, 112, 122, 122, 124], "q = (1/2, 0, 1/2)": [19, 19, 20, 27, 36, 39, 44, 47, 53, 53, 71, 73, 83, 85, 90, 90, 93, 94, 96, 98, 99, 99, 101, 102, 108, 108, 117, 119, 128, 132], "q = (0, 1/2, 1/2)": [20, 20, 24, 24, 34, 34, 43, 43, 45, 45, 48, 48, 64, 64, 87, 87, 94, 94, 102, 102, 106, 106, 107, 107, 112, 112, 116, 116, 128, 128], "q = (1/2, 0, 0)": [20, 20, 24, 25, 26, 31, 34, 34, 70, 71, 73, 74, 77, 78, 91, 92, 94, 96, 98, 100, 100, 101, 102, 104, 108, 108, 109, 109, 131, 134], "q = (1/2, 1/2, 1/2)": [20, 20, 23, 23, 44, 44, 51, 51, 64, 64, 85, 85, 88, 88, 92, 92, 93, 93, 96, 96, 100, 100, 109, 109, 114, 114, 123, 123, 127, 127], "q = (0, 1/2, 0)": [22, 22, 26, 26, 33, 33, 36, 36, 43, 43, 47, 47, 78, 78, 84, 84, 88, 88, 101, 101, 106, 106, 107, 107, 110, 110, 122, 122, 132, 132], "q = (1/2, 1/2, 0)": [23, 23, 24, 24, 36, 36, 49, 49, 74, 74, 82, 82, 84, 84, 92, 92, 93, 93, 97, 97, 105, 105, 108, 108, 116, 116, 118, 118, 136, 136]}, "dispersion_cm-1": {"(ζ, 0, 0)": {"ζ = 0": [0, 0, 0, 21, 25, 29, 29, 30, 34, 35, 50, 51, 71, 72, 75, 77, 78, 86, 88, 96, 97, 99, 103, 107, 109, 110, 113, 121, 124, 125], "ζ = 1/4*": [14, 15, 21, 25, 26, 31, 33, 34, 54, 57, 64, 72, 73, 76, 78, 80, 82, 87, 96, 98, 98, 102, 103, 107, 108, 109, 111, 116, 127, 130], "ζ = 1/2": [20, 20, 24, 25, 26, 31, 34, 34, 70, 71, 73, 74, 77, 78, 91, 92, 94, 96, 98, 100, 100, 101, 102, 104, 108, 108, 109, 109, 131, 134]}, "(0, ζ, 0)": {"ζ = 0": [0, 0, 0, 21, 25, 29, 29, 30, 34, 35, 50, 51, 71, 72, 75, 77, 78, 86, 88, 96, 97, 99, 103, 107, 109, 110, 113, 121, 124, 125], "ζ = 1/4*": [20, 22, 23, 27, 30, 30, 33, 41, 45, 49, 50, 51, 55, 65, 80, 84, 89, 90, 93, 98, 100, 104, 108, 108, 110, 114, 116, 118, 123, 128], "ζ = 1/2": [22, 22, 26, 26, 33, 33, 36, 36, 43, 43, 47, 47, 78, 78, 84, 84, 88, 88, 101, 101, 106, 106, 107, 107, 110, 110, 122, 122, 132, 132]}, "(0, 0, ζ)": {"ζ = 0": [0, 0, 0, 21, 25, 29, 29, 30, 34, 35, 50, 51, 71, 72, 75, 77, 78, 86, 88, 96, 97, 99, 103, 107, 109, 110, 113, 121, 124, 125], "ζ = 1/4*": [-4, 7, 21, 22, 23, 26, 29, 33, 37, 39, 49, 52, 61, 67, 71, 76, 83, 88, 92, 96, 96, 102, 102, 107, 110, 110, 112, 121, 123, 125], "ζ = 1/2": [-5, 12, 20, 20, 24, 29, 35, 39, 42, 42, 48, 51, 51, 55, 70, 74, 87, 88, 94, 96, 97, 101, 106, 108, 109, 111, 112, 122, 122, 124]}}, "density_of_states": {"bin_width_cm-1": 10, "percent_of_modes": [0, 2, 12, 7, 8, 5, 5, 6, 11, 9, 15, 12, 6, 1], "percent_imaginary": "<0.1"}, "mean_frequency_cm-1": null, "zero_point_energy_meV_per_atom": null, "vibrational_entropy_J_per_K_mol_atoms": null, "isochoric_heat_capacity_J_per_K_mol_atoms": null}, "ground_state": {"method": "r²SCAN+rVV10", "program": "our DFT code", "energy_above_hull_meV_per_atom": 86, "magnetic_order": "none"}, "notes_on_the_results": {"notes": ["The force constants are from frozen waves at 8 distinct wavevectors, on a superlattice that is at least 8 Å across. The softest waves were calculated again with more k-points. One more wave was calculated, where the interpolation was imaginary.", "It isn't settled whether any mode is imaginary. The lowest calculated mode is 5i cm⁻¹ at q = (0, 0, 1/2). That mode's stiffness is within the calculation's noise of zero. It has 41% of its kinetic energy on Te, 36% on In and 23% on Hg, and moves the atoms mostly along b.", "The sums over the modes don't count as values, since they need every mode to be real, which is in doubt. With every imaginary mode taken as a real one of the same size, the sums over the zone give a mean frequency of 77 cm⁻¹, a zero-point energy of 14.3 meV per atom, and at 298 K an entropy of 53.2 and a heat capacity of 24.6 J/(K·mol of atoms).", "The dispersion's lines are in the reciprocal axes of the conventional cell, and run from Γ up to the wave that doubles the primitive cell. A point with * is interpolated, which is least sure for the lowest branches, and can make a real mode imaginary. On a superlattice under 10 Å across, a low mode with * can be off by half or more, as one was in our test of HfVGe. Here the interpolation may well make the lowest modes too soft."]}, "run_times": {"this_property": ["Our DFT code, r²SCAN+rVV10 single point, 141 runs: from 12 s (10 atoms, 210 k-points) to 2.0 min (20 atoms, 240 k-points) on 16 vCPUs (AMD EPYC), summing to 2.5 h.", "phonopy, phonon spectrum and thermal properties from given force constants (10 atoms): 1 s on 4 vCPUs (AMD EPYC).", "phonopy, phonon density of states from given force constants (10 atoms): 1 s on 4 vCPUs (AMD EPYC).", "phonopy, phonon dispersion from given force constants (10 atoms): 2 s on 4 vCPUs (AMD EPYC).", "Together these used 41 vCPU-hours."]}}